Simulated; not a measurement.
{"formula": "K2Cu2ZrTe4", "space_group": "C222", "property": "refractive index and optical absorption", "method": {"name": "r²SCAN+rVV10 by independent particles, moved to HSE06's gap, without excitons, local fields, phonons or spin–orbit coupling", "program": "dft", "known_error": "In our tests on 54 crystals with direct gaps over 1.2 eV, it missed the refractive index measured below the gap by 3% on average, while Abbe numbers were about a quarter too high, and absorption near the edge was often only half the measured."}, "notes": ["If p, d or f levels of Te form a band edge, spin–orbit coupling mixes them, which can brighten a weak or forbidden transition, though not one that parity forbids, and can shrink the spread between polarisations.", "The onsets share the error of HSE06's gap. In our tests on nine compounds of Cu with an early transition metal, HSE06 was usually too wide, by 0.3 eV on average, and in two such oxides of Ag it was within 0.25.", "Coordinates of k are in the reciprocal axes of the conventional cell.", "The remaining notes are on the crystal's structure and ground state.", "r²SCAN+rVV10 puts Cu's and Ag's filled d levels too high, so such a compound's gap is typically 0.6 to 1.1 eV too narrow, and can close."], "caution": "Some of these results are doubtful; see the notes after them.", "structure": {"cell": {"a": 6.124, "b": 14.365, "c": 6.12}, "sites": [["K", "4k", 0.25, 0.25, 0.2444], ["Cu", "2a", 0, 0, 0], ["Cu", "2c", 0.5, 0, 0.5], ["Zr", "2b", 0, 0.5, 0], ["Te", "8l", 0.2391, 0.1062, 0.7389]], "relaxed_in": "r²SCAN+rVV10", "starting_structure": "a calculated one, made by putting other elements into a structure from the Materials Project or the Crystallography Open Database and relaxing it with the learned potential PET-OMat"}, "values": {"refractive_index_at_long_wavelengths": 2.66, "electronic_permittivity": 7.05, "refractive_index_at_589_nm": 3.1, "refractive_index_at_589_nm_by_polarisation": {"along a": 3.14, "along b": 3.03, "along c": 3.12}, "birefringence_at_long_wavelengths": 0.094, "birefringence_at_589_nm": 0.114, "abbe_number": null, "onset_of_direct_absorption_at_1_per_μm_eV": 2.27, "onset_above_band_gap_eV": 0.53, "onset_of_direct_absorption_at_10_per_μm_eV": 2.46, "direct_absorption_at_589_nm_per_μm": 0.67, "efficiency_of_an_ideal_solar_cell_0.5_μm_thick_by_direct_absorption_percent": 16.3}, "ground_state": {"method": "r²SCAN+rVV10", "program": "dft", "energy_above_hull_meV_per_atom": 14, "magnetic_order": "none"}, "notes_on_the_results": {"notes": ["Every transition is moved up by 0.44 eV, which makes the least direct gap 1.90 eV, as in HSE06. The band gap in HSE06 is 1.74 eV, and without phonons nothing is absorbed between the two.", "The transition across r²SCAN+rVV10's least direct gap, at the zone-boundary point k = (0, 0, 0.5), is weak: its Kane energy 2|p|²/m is 0.35 eV, as a mean over polarisations (1.0 along a, 0.00 along b and 0.00 along c). No transition at that point up to 3.0 eV higher has a mean Kane energy of 1 eV.", "Direct absorption that is under 1 per μm, but can still matter in a thick piece, begins at the least direct gap of 1.90 eV.", "Some polarisation reaches 1 per μm at 1.94 eV, and at 2.35 eV all of them do, a spread of 0.41 eV. By axis, it is first reached at 1.94 eV along a, 2.35 eV along b and 2.29 eV along c.", "Up to 9 eV, the mean ε₂, smoothed by 0.1 eV, has peaks of 11 at 3.2 eV, 8.6 at 5.5 eV and 7.1 at 7.3 eV.", "Light of 589 nm lies above the direct gap, so the index there is the real part of a complex one, which we haven't tested and which can change fast with the wavelength. The mean index rises by 0.3631 from 656 to 486 nm, for an Abbe number of 5.8, which doesn't count, since the crystal absorbs at or near those wavelengths.", "Sunlight (AM1.5G) offers 21.4 mA/cm² above the band gap of 1.74 eV, of which a film 500 nm thick on a mirror, with no reflection at its front, absorbs 12.4 by direct transitions. With only the radiative loss of a perfect absorber with that gap, a film's efficiency would be 16.3%.", "The remaining notes are on the crystal's structure and ground state.", "The crystal lies 14 meV per atom above another structure of this formula, one from Alexandria in space group C2/m."]}, "run_times": {"this_property": ["HSE06 single point with band energies (9 atoms, 75 k-points, bands at 5 k-points): 32 s on 16 vCPUs (AMD EPYC).", "r²SCAN+rVV10 single point with independent-particle optics (9 atoms, 64 k-points, 32-point k-mesh for the optics, 119 bands, k·p interpolation between the k-points): 1.8 min on 4 vCPUs (Intel Xeon).", "r²SCAN+rVV10 single point with independent-particle optics (9 atoms, 64 k-points, 1 k-point for the optics, 20 empty bands): 68 s on 4 vCPUs (Intel Xeon).", "Together these used 20 vCPU-minutes."]}}